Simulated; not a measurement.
{"formula": "InV(PO4)2", "space_group": "C2/m", "property": "magnetic ground state among collinear orders", "method": {"name": "r²SCAN+U (U = 1 eV on V)", "program": "dft", "known_error": "On oxides and halides with a U in our tests, it told rightly whether a magnet has a net moment or is an antiferromagnet in 158 of 184, missed measured ordered moments by 0.3 μB on average, and gave an order to 10 of 11 that really have none. Its competing phases and elements may have used one too. Put on one zero, their energies agreed within 0.13 meV per atom in nine of ten, but about one magnetic run in fifty ended in another state."}, "notes": ["The moments are spins alone, and a site's is that within a sphere whose radius is about 0.4 of its atom's shortest bond.", "In our tests on oxides, the gap in r²SCAN with a U missed measured ones by 0.5 eV on average, and was about as often too wide as too narrow."], "caution": "Some of these results are doubtful; see the notes after them.", "structure": {"cell": {"a": 7.902, "b": 5.276, "c": 6.592, "beta": 89.67}, "sites": [["In", "2a", 0, 0, 0], ["V", "2c", 0, 0, 0.5], ["P", "4i", 0.3521, 0, 0.2575], ["O", "4i", 0.2394, 0, 0.4448], ["O", "4i", 0.2598, 0, 0.0565], ["O", "8j", 0.0338, 0.2578, 0.736]], "relaxed_in": "r²SCAN+U (U = 1 eV on V)", "starting_structure": "a guess, made by putting other elements into another crystal's structure, and relaxing or resizing it with learned potentials"}, "values": {"magnetic_order": "antiferromagnetic", "kind_of_order_is_decided_in_this_method": true, "net_moment_μB_per_formula_unit": 0.0, "site_moments_μB": {"V": [1.53, -1.53]}, "list_of_orders": [{"order": "the ground state's order (spins opposed in half of the V–V pairs at 4.75 Å and all at 6.59 Å)", "energy_meV_per_magnetic_atom": -1.2}, {"order": "spins opposed in all of the V–V pairs at 4.75 Å and all at 6.59 Å", "energy_meV_per_magnetic_atom": -1.1}, {"order": "spins opposed in half of the V–V pairs at 4.75 Å and none at 6.59 Å", "energy_meV_per_magnetic_atom": -1.1}, {"order": "spins opposed in all of the V–V pairs at 4.75 Å and none at 6.59 Å", "energy_meV_per_magnetic_atom": -0.8}, {"order": "parallel spins", "energy_meV_per_magnetic_atom": 0}]}, "ground_state": {"method": "r²SCAN+U", "program": "dft", "energy_above_hull_meV_per_atom": 0}, "notes_on_the_results": {"notes": ["By their coarse meshes of k-points, the list's energies can be several meV off.", "Spins are opposed in half of the V–V pairs at 4.75 Å and in all at 5.28 Å. The spins form alternating (111) layers, 3.7 Å apart.", "This is the lowest state found from seven collinear starts. The list's distances and energies, per V, are from rougher runs with fewer k-points, on the structure relaxed from parallel spins. With the full k-points, and relaxed only where that promised a gain, this state lies 1.2 meV per V below parallel spins. Relaxing this order promised next to no gain, so its structure is the one to which the parallel start relaxed. The list leaves out further states, from −0.1 up.", "The electrons with a U may settle in several states, and this is the lowest that a search found in this cell."]}}